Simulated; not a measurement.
{"formula": "Rb6InP3S14", "space_group": "C2/c", "property": "point defect", "of": {"defect": "N on S's site", "site": ["S", "8f", 0.1257, 0.3921, 0.239]}, "method": {"name": "DD-RSH-CAM supercell at one k-point, with the atoms held where r²SCAN+rVV10 left them after a search in PBEsol, and corrected for its size", "program": "VASP 6.6.1, with our DFT code for the band gap and the permittivities, and pydefect 0.10.1 for the correction", "known_error": "Four deep acceptors' levels were 0.4 to 1.2 eV deeper than measured."}, "notes": ["Only the nearest neighbours are listed, so longer bonds may be left out.", "The remaining notes are on the crystal's structure and ground state.", "The gap in r²SCAN+rVV10 is typically 20 to 30% too narrow, by our tests."], "caution": "Some of these results are doubtful; see the notes after them.", "values": {"host_band_gap_eV": 4.21, "stable_charges": [1, 0, -1], "transition_levels": [{"charges": "+1/0", "above_valence_band_eV": 0.97, "below_conduction_band_eV": 3.24}, {"charges": "0/-1", "above_valence_band_eV": 2.31, "below_conduction_band_eV": 1.9}]}, "structure": {"cell": {"a": 19.552, "b": 10.961, "c": 12.952, "beta": 107.24}, "sites": [["Rb", "8f", 0.0932, 0.118, 0.0877], ["Rb", "8f", 0.1171, 0.3183, 0.4891], ["Rb", "8f", 0.215, 0.1143, 0.852], ["In", "4e", 0, 0.632, 0.25], ["P", "4e", 0, 0.943, 0.25], ["P", "8f", 0.1938, 0.4678, 0.8294], ["S", "8f", 0.0435, 0.1756, 0.66], ["S", "8f", 0.0428, 0.4803, 0.1288], ["S", "8f", 0.075, 0.0473, 0.3519], ["S", "8f", 0.1257, 0.3921, 0.239], ["S", "8f", 0.1302, 0.3747, 0.9052], ["S", "8f", 0.2325, 0.3621, 0.7343], ["S", "8f", 0.233, 0.0707, 0.5667]], "relaxed_in": "r²SCAN+rVV10", "starting_structure": "a measured one from the Crystallography Open Database"}, "ground_state": {"method": "r²SCAN+rVV10", "program": "our DFT code", "energy_above_hull_meV_per_atom": 0, "magnetic_order": "none"}, "notes_on_the_results": {"notes": ["Charges from +1 to −1 were calculated, in a supercell of 48 atoms whose images lie 11.0 Å apart. There, at one mean-value k-point, away from Γ, VASP relaxed eleven defect structures with PBEsol, and then, with r²SCAN+rVV10, the best at each charge that the defect held. A relaxation stops, often at its first step in the second functional, once it is predicted to gain under 4 meV more in the first or 8 meV in the second, and that gain is counted. One that runs out of steps may have up to 50 meV left. The size correction (after Kumagai and Oba) uses a static permittivity of 6.1 to 8.3 by axis. Of three sites it is on the one that is lowest at a charge of −1, by 0.93 and 1.07 eV in PBEsol. Its other charges were started only there, and on another site its levels may differ. Of the seven sites that S has, only three were calculated.", "VASP then ran DD-RSH-CAM on three of the defect's structures and on the perfect cell, with the atoms held. Those are the states that were stable in r²SCAN or might become so, and the hybrid hasn't tested any other charge. The valence-band top is the perfect cell's highest level, moved by r²SCAN's step from its k-point to the true top, and the gap of 4.2 eV is DD-RSH-CAM's by our DFT code. DD-RSH-CAM's share of exact exchange falls from 100% at short range to 26% at long range, which is the inverse of the crystal's electronic permittivity, and is half way between at 0.4 Å.", "As the Fermi level rises through the gap, the defect's charge goes from +1 to 0, then −1. (+1/0) lies 0.97 eV above the valence-band top and 3.24 eV below the conduction-band bottom. (0/−1) lies 2.31 eV above the valence-band top and 1.90 eV below the conduction-band bottom.", "Counting from the valence-band top, the study from r²SCAN+rVV10's energies, in HSE06's gap of 3.1 eV, has (+1/0) at 0.37 eV; (0/−1) at 1.53 eV. That puts (+1/0) 2.69 eV and (0/−1) 1.53 eV below HSE06's conduction-band bottom.", "At a charge of −1, it has 1 P at 1.64 Å and 1 S at 1.71 Å, where S had 1 S at 2.06 Å and 1 P at 2.14 Å, and lies 0.3 Å off the site. At a charge of 0, with one unpaired electron and 87% of the atoms' spin on one N and one S, it has 1 S at 1.63 Å and 1 P at 1.70 Å, where S had 1 S at 2.06 Å and 1 P at 2.14 Å, and lies 0.5 Å off the site. At a charge of +1, it has 1 S at 1.59 Å and 1 P at 1.71 Å, where S had 1 S at 2.06 Å and 1 P at 2.14 Å, and lies 0.4 Å off the site, and 2 S atoms have moved 0.8 to 0.9 Å off their sites.", "At a charge of +1, DD-RSH-CAM leaves a force of 1.3 eV/Å, net of any in the perfect cell, on an atom, so that state might gain up to some tenths of an eV by relaxing.", "In the study in r²SCAN, the last hole at a charge of +1 is bound hardly more deeply, if at all, than one that traps itself in the perfect crystal, which gains 0.35 eV with its self-interaction avoided. So it may belong or pass to the host, and that charge may not be stable."]}, "run_times": {"this_property": ["Our DFT code, r²SCAN DFPT permittivity and Born charges with their ground state (48 atoms, 15 k-points, further k-points of its own for the field's response): 2.7 min on 16 vCPUs (Intel Xeon).", "Our DFT code, RPA@r²SCAN dielectric matrix at one q-point with its ground state (48 atoms, 1 k-point, 5,529 empty bands, 100 eV screening cutoff): 13 min on 16 vCPUs (Intel Xeon).", "Our DFT code, DD-RSH-CAM single point (48 atoms, 4 k-points): 2.5 min on 32 vCPUs (AMD EPYC).", "Our DFT code, DD-RSH-CAM's screened stand-in single point with band energies (48 atoms, 4 k-points, bands at 1 k-point): 7.0 min on 32 vCPUs (Intel Xeon).", "Our DFT code, r²SCAN single point, 2 runs (48 atoms): 12 s (15 k-points) and 24 s (30 k-points) on 16 vCPUs (AMD EPYC).", "Our DFT code, r²SCAN single point with band energies, 4 runs (48 atoms): from 16 s (15 k-points, bands at 6 k-points) to 37 s (18 k-points, bands at 4 k-points) on 16 vCPUs, summing to 1.8 min.", "Our DFT code, HSE06 single point with band energies (48 atoms, 4 k-points, bands at 1 k-point): 5.2 min on 32 vCPUs (Intel Xeon).", "Our DFT code, r²SCAN DFPT Γ-point phonons, permittivity and Born charges with their ground state (48 atoms, 15 k-points, further k-points of its own for the field's response): 9.5 min on 16 vCPUs (Intel Xeon).", "pydefect, finite-size charge corrections, 12 runs: 2 to 3 s each on 4 vCPUs, summing to 34 s.", "Its runs, timed or not, include those on the perfect crystal, and the semilocal search for the defect's structures."]}}